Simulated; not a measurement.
{"formula": "Ag4Cu3F10", "space_group": "I4/mmm", "property": "magnetic ground state among collinear orders", "method": {"name": "r²SCAN", "program": "dft", "known_error": "On oxides and halides that come out as metals without a U in our tests, it told rightly whether a magnet has a net moment or is an antiferromagnet in 25 of 44, and gave moments to 32 of 38 that have no magnetic order. Its competing phases and elements may have used one too. Put on one zero, their energies agreed within 0.13 meV per atom in nine of ten, but about one magnetic run in fifty ended in another state."}, "notes": ["The moments are spins alone, and a site's is that within a sphere whose radius is about 0.4 of its atom's shortest bond.", "A label such as Cu1 counts that element's sites, in the structure's order.", "Without a U, r²SCAN can turn an insulating oxide or halide with moments into a metal.", "r²SCAN can give a metal moments that are too large, or that the real one lacks, and can choose the wrong order."], "caution": "Some of these results are doubtful; see the notes after them.", "structure": {"cell": {"a": 3.969, "c": 27.581}, "sites": [["Ag", "4e", 0, 0, 0.2962], ["Ag", "4e", 0, 0, 0.4297], ["Cu", "2a", 0, 0, 0], ["Cu", "4e", 0, 0, 0.1432], ["F", "4c", 0, 0.5, 0], ["F", "4e", 0, 0, 0.0731], ["F", "4e", 0, 0, 0.2137], ["F", "8g", 0, 0.5, 0.1414]], "relaxed_in": "r²SCAN", "starting_structure": "a calculated one from the Alexandria database"}, "values": {"magnetic_order": "ferromagnetic", "kind_of_order_is_decided_in_this_method": false, "net_moment_μB_per_formula_unit": 3.0, "magnetisation_T": 0.16, "site_moments_μB": {"Cu1": 0.72, "Cu2": 0.79, "F1": 0.07, "F2": 0.08, "F3": 0.05, "F4": 0.07}, "spin_polarisation_at_fermi_level_percent": -100, "whole_band_gap_of_the_insulating_spin_eV": 1.06, "list_of_orders": [{"order": "parallel spins", "energy_meV_per_magnetic_atom": 0}, {"order": "spins opposed in none of the Cu1–Cu2 pairs at 3.94 Å, none of the Cu1–Cu1 pairs at 3.97 Å, none of the Cu2–Cu2 pairs at 3.97 Å and all at 6.52 Å", "energy_meV_per_magnetic_atom": 0.1}, {"order": "spins opposed in half of the Cu1–Cu2 pairs at 3.94 Å, none of the Cu1–Cu1 pairs at 3.97 Å, none of the Cu2–Cu2 pairs at 3.97 Å and all at 6.52 Å", "energy_meV_per_magnetic_atom": 7.6}, {"order": "spins opposed in all of the Cu1–Cu2 pairs at 3.94 Å, all of the Cu1–Cu1 pairs at 3.97 Å, all of the Cu2–Cu2 pairs at 3.97 Å and half at 6.52 Å (0.4 to 0.7 μB on Cu)", "energy_meV_per_magnetic_atom": 97}]}, "ground_state": {"method": "r²SCAN", "program": "dft", "energy_above_hull_meV_per_atom": 49}, "notes_on_the_results": {"notes": ["By their coarse meshes of k-points, the list's energies can be several meV off.", "The polarisation is averaged over about 0.1 eV, and is negative since it favours the minority spin.", "The magnetic order is undecided, since the lowest states are too close to rank with confidence. One of them has opposed spins and no net moment, and the values are for another. The pairs that F bridges at over 140° are Cu–F–Cu at 3.95 Å (180°) and 3.97 Å (177 to 180°).", "This is the lowest state found from 16 collinear starts. The list's distances and energies, per Cu, are from rougher runs with fewer k-points, on the structure relaxed from parallel spins. With the two compared states relaxed and with the full k-points, the best other state lies 0.1 meV per Cu higher. The list leaves out further states, from +7.6 up.", "The Cu ions lie on a symmetry axis and, by a rough count from the net moment, may have their d level partly filled, and no run started from a Jahn–Teller distortion that alternates from ion to ion. So r²SCAN could have missed a gap that needs such a distortion, or an order of the orbitals or charges.", "It is a half-metal, with its gap in the majority spin."]}}